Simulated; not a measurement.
{"formula": "Sc6RhZn5", "space_group": "Cmmm", "property": "plasma frequency and Fermi velocity", "method": {"name": "r²SCAN", "program": "The DFT code and BoltzTraP2 26.3.1", "known_error": "In our tests on 28 metals, its plasma frequencies missed the measured ones by 13% in the median and were mostly too high, most of all in the magnets Fe and FeSn, at 1.7 and 2.6 times the measured."}, "notes": ["BoltzTraP2 interpolated the bands from 2800 irreducible k-points. The sums over the Fermi surface are at 300 K, without spin–orbit coupling. The plasma frequency is Drude's, unscreened. All electrons are taken to have one mean free path λ, which isn't calculated. Correlations that make electrons heavier are left out."], "structure": {"cell": {"a": 4.663, "b": 13.957, "c": 6.677}, "sites": [["Sc", "4k", 0, 0, 0.2436], ["Sc", "8n", 0, 0.3367, 0.2461], ["Rh", "2b", 0.5, 0, 0], ["Zn", "2c", 0.5, 0, 0.5], ["Zn", "4i", 0, 0.1687, 0], ["Zn", "4j", 0, 0.168, 0.5]], "relaxed_in": "r²SCAN", "starting_structure": "a calculated one from the Alexandria database"}, "values": {"plasma_frequency_eV": 3.41, "rms_fermi_velocity_1e5_m_per_s": 3.68, "resistivity_times_mean_free_path_1e-16_ohm_m2": 16.3, "lowest_plasma_frequency_eV": 3.03, "highest_plasma_frequency_eV": 3.79, "resistivity_times_mean_free_path_along_best_axis_1e-16_ohm_m2": 13.5, "resistivity_times_mean_free_path_along_worst_axis_1e-16_ohm_m2": 20.0}, "ground_state": {"method": "r²SCAN", "program": "dft", "energy_above_hull_meV_per_atom": 0, "magnetic_order": "none"}, "notes_on_the_results": {"notes": ["The plasma frequency is 3.79 eV along a, 3.38 along b and 3.03 along c, with a root mean square of 3.41. On their own k-mesh, these sums have 0.59 states per eV and atom at the Fermi level.", "The resistivity times λ is 13.5 × 10⁻¹⁶ Ω m² along a, 16.5 along b and 20.0 along c, with a harmonic mean of 16.3."]}, "run_times": {"this_property": ["r²SCAN single point with band energies, 10 runs (12 atoms, 192 k-points): from 10 s (bands at 70 k-points) to 54 s (bands at 1,400 k-points) on 16 vCPUs (AMD EPYC), summing to 4.2 min.", "BoltzTraP2, band interpolation and Boltzmann transport, 5 runs (12 atoms): from 2 s (6 bands, 70 irreducible k-points) to 44 s (7 bands, 2,800 irreducible k-points) on 4 vCPUs (Intel Xeon), summing to 60 s.", "Together these used 71 vCPU-minutes."]}}